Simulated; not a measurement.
{"series": "The ions of Hf(SMe)X3, in the gas", "what_changes": "the ligand X", "about": "These values are gathered from the members' own records, and the series may have further members that aren't given here. A pair of members is compared in the methods that have both. The methods disagree on it if two put it in opposite orders, each by more than any stated margin, and it's otherwise too close to tell if one is within that margin. Signs are counted likewise. A percentage is null where the mean size is within the margin. Agreement between methods doesn't show that they're right.", "quantities": [{"quantity": "the vertical ionisation energy, in eV", "methods_and_checks": ["Single points in PySCF, in a triple-zeta basis with diffuse functions (quadruple zeta for CCSD(T)), on ωB97X-D3(BJ) structures, with a shared spin–orbit shift and, unless the value is vertical, zero-point energy. A member may never have been made. The check that follows covers only the members that are marked as within it. On 24 measured vertical ionisation energies of transition metals' compounds (d⁰ and d¹⁰ halides and oxides, metallocenes and two carbonyls), ωB97M-V is off by a mean of 0.22 eV (2.3%), which passes the limit of 5% that was set beforehand, as do its trends."], "members": [{"member": "HfCl3(SMe) (X = Cl)", "ωB97M-V": 9.78, "PBE0-D3(BJ)": 9.65, "r²SCAN-D4": 9.56, "B2GP-PLYP-D3(BJ)": 9.76, "CCSD(T)": 9.87}, {"member": "Hf(NMe2)3(SMe) (X = NMe2, dimethylamido)", "ωB97M-V": 7.89, "PBE0-D3(BJ)": 7.42, "r²SCAN-D4": 7.12, "B2GP-PLYP-D3(BJ)": 7.86}, {"member": "Hf(OMe)3(SMe) (X = OMe, methoxo)", "ωB97M-V": 8.46, "PBE0-D3(BJ)": 8.27, "r²SCAN-D4": 8.08, "B2GP-PLYP-D3(BJ)": 8.37}], "agreement": {"margin": 0.05, "all methods": {"on_each_member's_sign": {"agree": 3, "disagree": 0}, "on_each_pair's_order": {"agree": 3, "disagree": 0}}, "PBE0-D3(BJ) against ωB97M-V": {"on_each_member's_sign": {"agree": 3, "disagree": 0}, "on_each_pair's_order": {"agree": 3, "disagree": 0}, "mean_difference": -0.263, "mean_absolute_difference_as_percent_of_the_mean_size": 3.0, "mean_absolute_difference_in_changes_between_members_as_percent_of_their_mean_size": 18.0}, "r²SCAN-D4 against ωB97M-V": {"on_each_member's_sign": {"agree": 3, "disagree": 0}, "on_each_pair's_order": {"agree": 3, "disagree": 0}, "mean_difference": -0.457, "mean_absolute_difference_as_percent_of_the_mean_size": 5.2, "mean_absolute_difference_in_changes_between_members_as_percent_of_their_mean_size": 29.1}, "B2GP-PLYP-D3(BJ) against ωB97M-V": {"on_each_member's_sign": {"agree": 3, "disagree": 0}, "on_each_pair's_order": {"agree": 3, "disagree": 0}, "mean_difference": -0.0467, "mean_absolute_difference_as_percent_of_the_mean_size": 0.5, "mean_absolute_difference_in_changes_between_members_as_percent_of_their_mean_size": 3.7}}}, {"quantity": "the adiabatic ionisation energy, in eV", "methods_and_checks": ["Single points in PySCF, in a triple-zeta basis with diffuse functions (quadruple zeta for CCSD(T)), on ωB97X-D3(BJ) structures, with a shared spin–orbit shift and, unless the value is vertical, zero-point energy. A member may never have been made. Each ion has the lowest form that any start reached. Other isomers weren't searched for, and may lie lower. The check that follows covers only the members that are marked as within it. On 23 measured adiabatic ionisation energies of transition metals' compounds (small oxides, carbonyls, Cp compounds and three monofluorides), ωB97M-V is off by a mean of 0.22 eV (2.9%), which passes the limit of 5% that was set beforehand, as do its trends."], "members": [{"member": "HfCl3(SMe) (X = Cl)", "ωB97M-V": 9.23, "PBE0-D3(BJ)": 9.12, "r²SCAN-D4": 9.11, "B2GP-PLYP-D3(BJ)": 9.21, "CCSD(T)": 9.3}, {"member": "Hf(NMe2)3(SMe) (X = NMe2, dimethylamido)", "ωB97M-V": 7.25, "PBE0-D3(BJ)": 7.04, "r²SCAN-D4": 6.89, "B2GP-PLYP-D3(BJ)": 7.2}, {"member": "Hf(OMe)3(SMe) (X = OMe, methoxo)", "ωB97M-V": 8.01, "PBE0-D3(BJ)": 7.89, "r²SCAN-D4": 7.83, "B2GP-PLYP-D3(BJ)": 7.92}], "agreement": {"margin": 0.05, "all methods": {"on_each_member's_sign": {"agree": 3, "disagree": 0}, "on_each_pair's_order": {"agree": 3, "disagree": 0}}, "PBE0-D3(BJ) against ωB97M-V": {"on_each_member's_sign": {"agree": 3, "disagree": 0}, "on_each_pair's_order": {"agree": 3, "disagree": 0}, "mean_difference": -0.147, "mean_absolute_difference_as_percent_of_the_mean_size": 1.8, "mean_absolute_difference_in_changes_between_members_as_percent_of_their_mean_size": 5.1}, "r²SCAN-D4 against ωB97M-V": {"on_each_member's_sign": {"agree": 3, "disagree": 0}, "on_each_pair's_order": {"agree": 3, "disagree": 0}, "mean_difference": -0.22, "mean_absolute_difference_as_percent_of_the_mean_size": 2.7, "mean_absolute_difference_in_changes_between_members_as_percent_of_their_mean_size": 12.1}, "B2GP-PLYP-D3(BJ) against ωB97M-V": {"on_each_member's_sign": {"agree": 3, "disagree": 0}, "on_each_pair's_order": {"agree": 3, "disagree": 0}, "mean_difference": -0.0533, "mean_absolute_difference_as_percent_of_the_mean_size": 0.7, "mean_absolute_difference_in_changes_between_members_as_percent_of_their_mean_size": 3.5}}}, {"quantity": "the adiabatic electron affinity, in eV", "methods_and_checks": ["Single points in PySCF, in a triple-zeta basis with diffuse functions (quadruple zeta for CCSD(T)), on ωB97X-D3(BJ) structures, with a shared spin–orbit shift and, unless the value is vertical, zero-point energy. A member may never have been made. Each ion has the lowest form that any start reached. Other isomers weren't searched for, and may lie lower. The check that follows covers only the members that are marked as within it. On 36 measured adiabatic electron affinities of transition metals' compounds (mostly oxides and carbonyls, with only two halides), ωB97M-V is off by a mean of 0.20 eV (9.8%), which passes the limit of 12% that was set beforehand, as do its trends."], "members": [{"member": "HfCl3(SMe) (X = Cl)", "ωB97M-V": 1.05, "PBE0-D3(BJ)": 1.01, "r²SCAN-D4": 1.01, "B2GP-PLYP-D3(BJ)": 0.93, "CCSD(T)": 1.01}, {"member": "Hf(NMe2)3(SMe) (X = NMe2, dimethylamido)", "note": "In ωB97M-V the anion lies above the neutral and a free electron, so it's at best metastable.", "ωB97M-V": -0.39, "PBE0-D3(BJ)": -0.31, "r²SCAN-D4": -0.25, "B2GP-PLYP-D3(BJ)": -0.43}, {"member": "Hf(OMe)3(SMe) (X = OMe, methoxo)", "note": "In ωB97M-V the anion lies above the neutral and a free electron, so it's at best metastable.", "ωB97M-V": -0.37, "PBE0-D3(BJ)": -0.32, "r²SCAN-D4": -0.26, "B2GP-PLYP-D3(BJ)": -0.42}], "agreement": {"margin": 0.05, "all methods": {"on_each_member's_sign": {"agree": 3, "disagree": 0}, "on_each_pair's_order": {"agree": 2, "disagree": 0, "too_close_to_tell": 1}}, "PBE0-D3(BJ) against ωB97M-V": {"on_each_member's_sign": {"agree": 3, "disagree": 0}, "on_each_pair's_order": {"agree": 2, "disagree": 0, "too_close_to_tell": 1}, "mean_difference": 0.03, "mean_absolute_difference_as_percent_of_the_mean_size": 9.4, "mean_absolute_difference_in_changes_between_members_as_percent_of_their_mean_size": 8.3}, "r²SCAN-D4 against ωB97M-V": {"on_each_member's_sign": {"agree": 3, "disagree": 0}, "on_each_pair's_order": {"agree": 2, "disagree": 0, "too_close_to_tell": 1}, "mean_difference": 0.07, "mean_absolute_difference_as_percent_of_the_mean_size": 16.0, "mean_absolute_difference_in_changes_between_members_as_percent_of_their_mean_size": 12.5}, "B2GP-PLYP-D3(BJ) against ωB97M-V": {"on_each_member's_sign": {"agree": 3, "disagree": 0}, "on_each_pair's_order": {"agree": 2, "disagree": 0, "too_close_to_tell": 1}, "mean_difference": -0.07, "mean_absolute_difference_as_percent_of_the_mean_size": 11.6, "mean_absolute_difference_in_changes_between_members_as_percent_of_their_mean_size": 5.6}}}, {"quantity": "the peak of the total cross section for ionisation by electrons, in Å²", "methods_and_checks": ["The binary-encounter-Bethe (BEB) model, on PySCF's Hartree–Fock orbitals with its threshold moved to DFT's ionisation energy, or on G₀W₀'s levels from ωB97X-D3(BJ). Both have core potentials beyond Ne. On 1 measured peak cross section of a transition metal's compound, BEB on Hartree–Fock's levels is off by 0.30 Å² (2.0%), but that is too few to judge."], "members": [{"member": "HfCl3(SMe) (X = Cl)", "BEB on Hartree–Fock's levels": 18.5, "BEB on G₀W₀'s levels": 21.0}, {"member": "Hf(NMe2)3(SMe) (X = NMe2, dimethylamido)", "BEB on Hartree–Fock's levels": 33.8, "BEB on G₀W₀'s levels": 39.0}, {"member": "Hf(OMe)3(SMe) (X = OMe, methoxo)", "BEB on Hartree–Fock's levels": 23.1, "BEB on G₀W₀'s levels": 26.6}], "agreement": {"BEB on G₀W₀'s levels against BEB on Hartree–Fock's levels": {"on_each_member's_sign": {"agree": 3, "disagree": 0}, "on_each_pair's_order": {"agree": 3, "disagree": 0}, "mean_difference": 3.73, "mean_absolute_difference_as_percent_of_the_mean_size": 14.9, "mean_absolute_difference_in_changes_between_members_as_percent_of_their_mean_size": 17.6}}}, {"quantity": "the mean static electronic polarisability, in Å³", "methods_and_checks": ["ωB97M-V without its VV10 term, in PySCF, with all electrons in x2c-TZVPPall and diffuse functions. The polarisability is the electronic part alone, from the dipole in small static fields. The check that follows covers only the members that are marked as within it. On 16 measured polarisabilities (of hydrides, halides, three metallocenes and OsO4), ωB97M-V is off by a mean of 0.31 Å³ (3.6%), which passes the limit of 6% that was set beforehand, as do its trends."], "members": [{"member": "HfCl3(SMe) (X = Cl)", "ωB97M-V": 16.9}, {"member": "Hf(NMe2)3(SMe) (X = NMe2, dimethylamido)", "ωB97M-V": 27.1}, {"member": "Hf(OMe)3(SMe) (X = OMe, methoxo)", "ωB97M-V": 19.2}]}]}